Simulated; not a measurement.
{"reaction": "Ti(NEtMe)4 + H2 → TiH(NEtMe)3 + HNEtMe", "what": "Exchange of NEtMe in tetrakis(ethylmethylamido)titanium with H2, in the gas", "ligands": {"NEtMe": "ethylmethylamido"}, "about": "Each species is calculated as one uncharged molecule in vacuum, in its lowest form found, whatever its form in a real solid, liquid or vapour. Molecules are chosen to fill series, and some have never been made.", "series": ["Exchange of X in TiX4 with H2, in the gas", "Exchange of NEtMe in Ti(NEtMe)4 with a co-reactant, in the gas"], "method": {"program": "The DFT code, in Gaussian basis sets, with all electrons and scalar relativity (X2C).", "structures": "Shapes, conformers and spins were searched with the learned potential OrbMol-v2. The lowest few of each spin were then relaxed in PBE0-D3(BJ), which also gave the harmonic vibrations. That used x2c-TZVPPall on C and H, and the energies' basis on other atoms.", "energies": "Single points on those structures, each with a search for lower electronic states, in x2c-TZVPPall (quadruple zeta from K on) with added diffuse functions, and with no counterpoise correction. Open shells are unrestricted, and so is a singlet where that lowers it. Each species has the spin that is lowest in ωB97M-V, which is the main method. ωB97M(2) is a double hybrid.", "thermal_terms": "An ideal gas at 1 bar, of rigid rotors with PBE0-D3(BJ)'s unscaled harmonic vibrations. The entropy of modes under about 100 cm⁻¹ is damped by Grimme's formula. Only one conformer counts, so entropies and free energies of floppy molecules are rough. All the methods share these terms, and the spin–orbit shift.", "charges_and_bond_orders": "Intrinsic charges and spin populations come from the DFT code's own form of intrinsic atomic orbitals, and bond orders are Wiberg–Mayer indices in similar orbitals.", "spin_orbit_coupling": "Only degenerate radicals' first-order lowering is counted, from their PBE0 orbitals, or for a free atom from the DFT code's built-in PBE atom."}, "check_against_measurements": "This reaction counts as unchecked, as the check had too few cases like it. On 30 measured exchange enthalpies (nearly all the mean, per ligand, of replacing all of a centre's halides, methyls or hydrides with HF or water), ωB97M-V is off by a mean of 5 kJ/mol (11%), and passes the marks that were set beforehand.", "check_of_the_search": "Of 139 random reactions that were searched again, with 2.5 times the effort and other random starts, 0 of 263 species and 2 of 32 saddles came out over 4 kJ/mol lower. The largest fall in a barrier was 41 kJ/mol (13%). The reaction enthalpies moved by a mean of 0.1 kJ/mol (0.04%). That leaves out 1 whose repeat hadn't ended.", "products_less_reactants": {"enthalpy_at_298_K_kJ_per_mol": {"ωB97M-V": 79.7, "PBE0-D3(BJ)": 83.6, "r²SCAN-D4": 92.5, "ωB97M(2)": 86.6}, "agreement": "The 4 values agree on its sign. They span 13 kJ/mol, or 16% of ωB97M-V's.", "its_parts_kJ_per_mol": {"ωB97M-V electronic energy": 67.6, "spin–orbit shift": 0.0, "PBE0-D3(BJ) zero-point energy": 19.9, "heating to 298 K": -7.8}, "PBE0-D3(BJ)_entropy_at_298_K_J_per_mol_K": 53, "ωB97M-V_Gibbs_energy_at_1_bar_kJ_per_mol": {"298 K": 64, "500 K": 52, "700 K": 40}, "D3(BJ)_dispersion's_part_of_PBE0's_value_kJ_per_mol": 23.3}, "barrier": {"path": "One step, in the reactant's spin, in which one molecule of the co-reactant binds to the centre, and passes a hydrogen to the leaving ligand's donor atom. No other mechanism was searched, and one may be faster.", "search": "It's the lowest found in 48 tries with the learned potential OrbMol-v2, refined in PBE0-D3(BJ). Only the potential's own saddle, which lies close by, was followed downhill to both sides.", "check_against_measurements": "This kind of step is unchecked, as the check had no such case. A check on 9 measured activation energies (of β-hydride elimination from alkyls of B, Al and Ga, and of the decay of SiH4, Si2H6 and GeH4) missed its marks, as only 5 gave a saddle in PBE0. With ωB97M-V added for such saddles, 9 of the same cases give one, and ωB97M-V is off by a mean of 10 kJ/mol (6.3%), and most on Si2H6, whose saddle lies under its products. Its changes between like molecules are 83% off, and too few are clear for a verdict.", "from_the_separate_reactants_to_the_saddle_without_tunnelling": {"enthalpy_at_298_K_kJ_per_mol": {"ωB97M-V": 118.3, "PBE0-D3(BJ)": 105.4, "r²SCAN-D4": 107.9, "ωB97M(2)": 116.1}, "agreement": "The 4 values agree on its sign. They span 13 kJ/mol, or 11% of ωB97M-V's.", "its_parts_kJ_per_mol": {"ωB97M-V electronic energy": 114.1, "spin–orbit shift": 0.0, "PBE0-D3(BJ) zero-point energy": 13.5, "heating to 298 K": -9.4}, "PBE0-D3(BJ)_entropy_at_298_K_J_per_mol_K": -143, "ωB97M-V_Gibbs_energy_at_1_bar_kJ_per_mol": {"298 K": 161, "500 K": 189, "700 K": 218}, "D3(BJ)_dispersion's_part_of_PBE0's_value_kJ_per_mol": -13.8}, "saddle_in_PBE0-D3(BJ)": {"imaginary_wavenumber_cm⁻¹": 1147, "breaking": [{"bond": "H–H", "length_Å": 1.05, "order": 0.44}, {"bond": "Ti–N", "length_Å": 2.106, "order": 0.5}], "forming": [{"bond": "N–H", "length_Å": 1.286, "order": 0.41}, {"bond": "Ti–H", "length_Å": 2.062, "order": 0.21}], "moving_hydrogen's_intrinsic_charge_e": 0.17, "centre's_intrinsic_charge_e": 1.31, "atoms_Å": "Ti 0.000 0.000 0.000; C 3.640 -0.034 1.173; C 3.022 0.718 0.006; N 1.692 1.227 0.263; C 1.641 2.424 1.068; H 3.021 -0.890 1.446; H 3.735 0.608 2.051; H 4.637 -0.395 0.915; H 2.972 0.058 -0.867; H 3.681 1.551 -0.284; H 1.854 2.237 2.126; H 2.359 3.175 0.712; H 0.640 2.859 1.005; C 1.123 -3.358 2.126; C -0.072 -2.541 1.654; N 0.171 -1.120 1.548; C 0.428 -0.496 2.822; H 1.972 -3.232 1.451; H 0.869 -4.419 2.155; H 1.443 -3.069 3.128; H -0.912 -2.716 2.346; H -0.398 -2.905 0.678; H -0.341 -0.765 3.562; H 1.401 -0.773 3.248; H 0.421 0.593 2.730; C -3.497 -0.815 1.130; C -2.595 0.380 1.402; N -1.742 0.732 0.280; C -2.466 1.521 -0.694; H -4.134 -0.648 0.260; H -4.147 -1.015 1.986; H -2.893 -1.705 0.943; H -3.213 1.250 1.665; H -1.980 0.164 2.276; H -1.812 1.808 -1.515; H -2.860 2.438 -0.235; H -3.321 0.974 -1.114; C -1.798 -2.561 -2.383; C -0.872 -1.358 -2.478; N 0.073 -1.269 -1.389; C 1.183 -2.181 -1.487; H -1.241 -3.501 -2.378; H -2.482 -2.587 -3.234; H -2.390 -2.511 -1.468; H -0.325 -1.382 -3.432; H -1.471 -0.444 -2.493; H 1.751 -2.020 -2.414; H 0.864 -3.232 -1.473; H 1.868 -2.047 -0.647; H 0.201 1.451 -1.452; H 1.025 1.498 -0.802"}}, "rates": {"method": "Transition-state theory for this one path, with no tunnelling or recrossing, for a free precursor molecule in 100 Pa of the co-reactant. It's capped where the step or its reverse would outrun the collisions of hard spheres 5 Å across. It's the forward rate alone, in the high-pressure limit, so a small molecule at a reactor's pressure can be far slower, and a surface far faster. The rates aren't checked against measurements, and an error of 10 kJ/mol changes one 8-fold at 300 °C. The methods share their entropies, whose error can be tenfold too, and isn't in the spread.", "200 °C": {"log10_of_the_rate_per_s": {"ωB97M-V": -10.5, "PBE0-D3(BJ)": -9.1, "r²SCAN-D4": -9.3, "ωB97M(2)": -10.2}, "spread_across_methods_in_powers_of_ten": 1.4, "in_ωB97M-V": {"set_by": "the saddle", "ΔH_kJ_per_mol": 115, "log10_of_the_prefactor_of_exp(−ΔH/RT)_per_s": 2.2}}, "300 °C": {"log10_of_the_rate_per_s": {"ωB97M-V": -8.1, "PBE0-D3(BJ)": -7.0, "r²SCAN-D4": -7.2, "ωB97M(2)": -7.9}, "spread_across_methods_in_powers_of_ten": 1.2, "in_ωB97M-V": {"set_by": "the saddle", "ΔH_kJ_per_mol": 114, "log10_of_the_prefactor_of_exp(−ΔH/RT)_per_s": 2.3}}, "400 °C": {"log10_of_the_rate_per_s": {"ωB97M-V": -6.5, "PBE0-D3(BJ)": -5.5, "r²SCAN-D4": -5.7, "ωB97M(2)": -6.3}, "spread_across_methods_in_powers_of_ten": 1.0, "in_ωB97M-V": {"set_by": "the saddle", "ΔH_kJ_per_mol": 114, "log10_of_the_prefactor_of_exp(−ΔH/RT)_per_s": 2.3}}}, "species": [{"species": "Ti(NEtMe)4", "name": "tetrakis(ethylmethylamido)titanium", "formula": "C12H32N4Ti", "spin": "singlet", "starts_relaxed": {"by the learned potential": 48, "by DFT, until clearly higher": 2}, "in_PBE0-D3(BJ)": {"bonds_to_the_centre": [{"ligand": "NEtMe", "count": 4, "distances_Å": {"Ti–N": 1.903}, "bond_order": 0.96, "relaxed_force_constant_N_per_m": 300, "ligand's_intrinsic_charge_e": -0.33}], "angles_degrees": {"N–Ti–N": [109, 110]}, "centre's_charge_e": {"intrinsic": 1.32, "Bader": 2.12}, "dipole_moment_D": 0.1, "highest_filled_level_eV": -5.7, "orbital_gap_eV": 5.26, "zero_point_energy_kJ_per_mol": 1155.6, "entropy_at_298_K_J_per_mol_K": 714, "strongest_harmonic_infrared_bands_[cm⁻¹,km/mol]": [[910, 160], [1018, 405], [2959, 164], [2969, 560], [3120, 181]], "atoms_Å": "Ti 0.000 0.000 0.000; C 3.824 1.124 -0.043; C 2.542 1.394 -0.819; N 1.346 1.345 -0.012; C 1.185 2.476 0.869; H 3.786 0.136 0.421; H 3.981 1.861 0.747; H 4.691 1.159 -0.706; H 2.448 0.657 -1.621; H 2.617 2.377 -1.309; H 1.965 2.529 1.641; H 1.209 3.425 0.314; H 0.224 2.422 1.387; C 0.140 -3.539 1.696; C -0.631 -2.227 1.670; N 0.192 -1.040 1.581; C 1.014 -0.799 2.735; H 0.758 -3.638 0.803; H -0.550 -4.386 1.731; H 0.790 -3.607 2.569; H -1.272 -2.167 2.564; H -1.315 -2.242 0.812; H 0.414 -0.781 3.658; H 1.794 -1.560 2.870; H 1.516 0.165 2.644; C -4.020 -0.152 0.178; C -2.849 0.539 0.865; N -1.727 0.800 -0.004; C -1.958 1.853 -0.962; H -4.423 0.451 -0.638; H -4.830 -0.333 0.887; H -3.706 -1.112 -0.237; H -3.200 1.484 1.309; H -2.505 -0.082 1.696; H -1.040 2.071 -1.518; H -2.271 2.785 -0.469; H -2.729 1.597 -1.701; C -1.557 -2.440 -2.688; C -0.692 -1.188 -2.681; N 0.198 -1.095 -1.547; C 1.332 -1.982 -1.619; H -0.953 -3.349 -2.703; H -2.205 -2.459 -3.567; H -2.189 -2.468 -1.798; H -0.107 -1.145 -3.613; H -1.345 -0.311 -2.686; H 1.948 -1.775 -2.507; H 1.047 -3.042 -1.659; H 1.973 -1.857 -0.742"}}, {"species": "H2", "name": "hydrogen", "formula": "H2", "smiles": "[H][H]", "spin": "singlet"}, {"species": "TiH(NEtMe)3", "name": "tris(ethylmethylamido)hydridotitanium", "formula": "C9H25N3Ti", "spin": "singlet", "starts_relaxed": {"by the learned potential": 56, "by DFT, until clearly higher": 2}, "in_PBE0-D3(BJ)": {"bonds_to_the_centre": [{"ligand": "H", "count": 1, "distances_Å": {"Ti–H": 1.743}, "bond_order": 0.76, "relaxed_force_constant_N_per_m": 150, "ligand's_intrinsic_charge_e": -0.39}, {"ligand": "NEtMe", "count": 3, "distances_Å": {"Ti–N": 1.878}, "bond_order": 1.03, "relaxed_force_constant_N_per_m": 323, "ligand's_intrinsic_charge_e": -0.27}], "angles_degrees": {"H–Ti–N": [109], "N–Ti–N": [110]}, "centre's_charge_e": {"intrinsic": 1.21, "Bader": 2.03}, "dipole_moment_D": 2.21, "highest_filled_level_eV": -6.25, "orbital_gap_eV": 5.73, "zero_point_energy_kJ_per_mol": 884.0, "entropy_at_298_K_J_per_mol_K": 590, "strongest_harmonic_infrared_bands_[cm⁻¹,km/mol]": [[638, 221], [1011, 247], [1635, 430], [2984, 451], [3125, 196]], "atoms_Å": "Ti 0.000 0.000 0.000; H 1.710 0.310 -0.133; C -3.245 2.030 1.038; C -1.937 2.323 0.318; N -0.838 1.500 0.758; C -0.289 1.852 2.047; H -3.539 0.991 0.877; H -3.159 2.194 2.114; H -4.043 2.676 0.667; H -1.677 3.385 0.446; H -2.080 2.163 -0.754; H -1.022 1.766 2.859; H 0.550 1.191 2.297; H 0.103 2.877 2.051; C -2.352 -2.460 2.036; C -1.053 -1.708 2.287; N -0.268 -1.502 1.095; C 0.421 -2.674 0.606; H -2.170 -3.454 1.623; H -2.911 -2.585 2.966; H -2.976 -1.909 1.329; H -1.287 -0.732 2.718; H -0.455 -2.248 3.035; H -0.266 -3.484 0.327; H 1.009 -2.427 -0.285; H 1.124 -3.068 1.351; C -2.943 -1.115 -2.412; C -1.460 -1.421 -2.259; N -0.700 -0.324 -1.713; C -0.453 0.766 -2.628; H -3.474 -1.976 -2.823; H -3.379 -0.872 -1.441; H -3.114 -0.270 -3.081; H -1.342 -2.284 -1.600; H -1.042 -1.710 -3.235; H 0.146 1.545 -2.141; H 0.113 0.433 -3.507; H -1.378 1.241 -2.981"}}, {"species": "HNEtMe", "name": "ethylmethylamine", "formula": "C3H9N", "smiles": "CCNC", "spin": "singlet"}], "run_times": ["search over shapes, conformers and spins, with the learned potential OrbMol-v2, 4 runs (2 to 49 atoms): 10 to 634 s each on 4 vCPUs (AMD EPYC).", "PBE0-D3(BJ) relaxations and vibrations, in the DFT code (49 atoms): 437 s on 32 vCPUs (AMD EPYC).", "single points in four functionals, with PBE0's charges and bond orders, in the DFT code, 2 runs (49 to 51 atoms): 184 to 386 s each on 32 vCPUs (AMD EPYC).", "PBE0-D3(BJ) relaxations and vibrations, in the DFT code, 2 runs (2 to 13 atoms): 3 to 25 s each on 4 vCPUs (AMD EPYC).", "single points in four functionals, with PBE0's charges and bond orders, in the DFT code, 2 runs (2 to 13 atoms): 10 to 39 s each on 4 vCPUs (AMD EPYC).", "PBE0-D3(BJ) relaxations and vibrations, in the DFT code (38 atoms): 373 s on 16 vCPUs (AMD EPYC).", "single points in four functionals, with PBE0's charges and bond orders, in the DFT code (38 atoms): 181 s on 16 vCPUs (AMD EPYC).", "search for the saddle point, with the learned potential OrbMol-v2 (51 atoms): 3,849 s on 4 vCPUs (AMD EPYC).", "PBE0-D3(BJ) saddle search and vibrations, in the DFT code (51 atoms): 488 s on 32 vCPUs (AMD EPYC)."]}